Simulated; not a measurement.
{"formula": "MoPt", "space_group": "Pmma", "property": "relaxed structure and ground state", "method": {"name": "optB86b-vdW", "program": "VASP 6.6.1", "in_general": "The crystal is relaxed with density functional theory in VASP, a plane-wave PAW code, using optB86b-vdW, a nonlocal van der Waals functional, with spin. DFT starts from a learned potential's guess (PET-MAD or PET-OMat) where that lies near the starting structure, and from the starting structure too where the guess goes far. A few collinear magnetic orders are tried wherever a moment survives, and the relaxation keeps the starting symmetry unless such an order lowers it. All this is at 0 K, for perfectly ordered crystals, without zero-point energy, spin–orbit coupling or a Hubbard U. VASP gives the energies, forces and stresses, and our own optimiser moves the atoms and the cell, with the stress corrected for the finite cutoff."}, "structure": {"cell": {"a": 4.481, "b": 2.737, "c": 4.942}, "sites": [["Mo", "2e", 0.25, 0, 0.1635], ["Pt", "2f", 0.25, 0.5, 0.6645]], "relaxed_in": "optB86b-vdW", "starting_structure": "a calculated one from the Materials Project", "before_relaxation": {"space_group": "Pmma", "cell": {"a": 4.477, "b": 2.734, "c": 4.958}, "sites": [["Mo", "2e", 0.25, 0, 0.1618], ["Pt", "2f", 0.25, 0.5, 0.6627]]}}, "values": {"volume_Å3_per_atom": 15.15, "density_g_per_cm3": 15.95, "formation_energy_eV_per_atom": -0.344, "band_gap_eV": 0.0, "magnetic_order": "none"}, "notes_on_the_results": {"notes": ["Relaxed MoPt: space group Pmma, 4 atoms in the primitive cell, 15.15 Å³ per atom, 15.95 g/cm³", "Neighbours: Mo has 4 Mo (2 at 2.74 and 2 at 2.76 Å) and 8 Pt (4 at 2.76, 2 at 2.82 and 2 at 2.83 Å) [anticuboctahedron]. Pt has 4 Pt (2 at 2.74 and 2 at 2.77 Å) and 8 Mo (4 at 2.76, 2 at 2.82 and 2 at 2.83 Å) [anticuboctahedron].", "Formation energy: −0.344 eV per atom, from bcc Mo (space group Im-3m) and fcc Pt (space group Fm-3m).", "Magnetism: no moments. No lower state came from starting with parallel or opposed spins.", "Band gap (optB86b-vdW): none, so it is a metal. The density of states at the Fermi level, averaged over about 0.1 eV, is 0.83 per eV per atom."]}, "run_times": {"this_calculation": ["VASP, optB86b-vdW single point, 9 runs (light settings): from 32 s (4 atoms, 384 k-points) to 2.6 min (8 atoms, 192 k-points, spin-polarised) on 16 vCPUs, summing to 10 min.", "The learned potential PET-OMat, finite-difference Hessian to precondition DFT's relaxation, 2 runs (4 atoms): 8 s each on 4 vCPUs (AMD EPYC).", "VASP, optB86b-vdW relaxation, 2 runs (4 atoms, 3 steps): 2.1 min (320 k-points) and 4.2 min (1,800 k-points) on 16 vCPUs (AMD EPYC).", "VASP, optB86b-vdW single point with band energies (4 atoms, 672 k-points, bands at 315 k-points): 77 s on 16 vCPUs (Intel Xeon).", "Together these used 4.7 vCPU-hours."]}}